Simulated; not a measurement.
{"formula": "C3H8NNaO6S", "space_group": "P2_1/c", "property": "band gap", "method": {"name": "HSE06, without phonons or spin–orbit coupling, but for the values that name the coupling", "program": "dft"}, "notes": ["HSE06's band edges were sought on its k-mesh, at points where the ground state's bands lie at or near their edges, and where its own levels pointed to a narrower gap. So a place that symmetry doesn't fix is usually taken from those bands, and is only rough.", "Coordinates of k are in the reciprocal axes of the conventional cell."], "structure": {"cell": {"a": 5.691, "b": 11.605, "c": 11.569, "beta": 109.22}, "sites": [["Na", "4e", 0.0476, 0.2479, 0.3246], ["C", "4e", 0.2112, 0.5045, 0.3136], ["C", "4e", 0.3973, 0.0092, 0.6424], ["C", "4e", 0.4327, 0.5332, 0.2719], ["O", "4e", 0.0153, 0.5592, 0.2591], ["O", "4e", 0.1939, 0.7373, 0.5392], ["O", "4e", 0.2293, 0.2158, 0.6688], ["O", "4e", 0.2384, 0.0692, 0.8965], ["O", "4e", 0.3305, 0.693, 0.806], ["O", "4e", 0.3605, 0.178, 0.492], ["N", "4e", 0.3289, 0.5053, 0.6383], ["H", "4e", 0.0688, 0.747, 0.4588], ["H", "4e", 0.1831, 0.0176, 0.1716], ["H", "4e", 0.2154, 0.5195, 0.0823], ["H", "4e", 0.3001, 0.0331, 0.054], ["H", "4e", 0.3476, 0.7345, 0.0297], ["H", "4e", 0.3192, 0.5928, 0.6218], ["H", "4e", 0.4417, 0.627, 0.2679], ["H", "4e", 0.4599, 0.0273, 0.3907], ["S", "4e", 0.4149, 0.1608, 0.6239]], "relaxed_in": "r²SCAN+rVV10", "starting_structure": "a measured one from the Crystallography Open Database"}, "values": {"band_gap_eV": 7.01, "gap_type": "indirect", "valence_top_at": "zone-boundary point k = (0.5, 0, 0)", "conduction_bottom_at": "zone-boundary point k = (0, 0.5, 0.5)", "least_direct_gap_eV": 7.06, "least_direct_gap_at": "near k = (0.5, 0, −0.33)", "band_gap_with_spin_orbit_eV": 7.01}, "ground_state": {"method": "r²SCAN+rVV10", "program": "dft", "energy_above_hull_meV_per_atom": 89, "band_gap_eV": 5.7, "magnetic_order": "none"}, "notes_on_the_results": {"notes": ["Spin–orbit coupling doesn't change the gap in r²SCAN on this structure, and so is taken not to change HSE06's."], "on_the_method": {"known_error": "In our tests on 19 crystals other than halides to which it gave over 6 eV, HSE06 missed the measured gap, mostly an edge of absorption, by 0.65 eV on average, and was usually too narrow."}}, "run_times": {"this_property": ["HSE06 single point with band energies (80 atoms, 8 k-points, bands at 5 k-points): 31 s on 32 vCPUs (AMD EPYC).", "r²SCAN single point, 2 runs (80 atoms): 9 s (12 k-points) and 19 s (60 k-points) on 16 vCPUs (AMD EPYC).", "r²SCAN single point with band energies, 3 runs (80 atoms, 12 k-points): from 20 s (bands at 22 k-points) to 30 s (bands at 53 k-points) on 16 vCPUs (AMD EPYC), summing to 80 s.", "r²SCAN+SOC single point with band energies (80 atoms, 12 k-points, with a search for the band edges over many further k-points): 53 s on 16 vCPUs (AMD EPYC).", "Together these used 59 vCPU-minutes.", "Of these, the runs added for a study of the band edges with spin–orbit coupling (methods run: r²SCAN, r²SCAN+SOC) used 43 vCPU-minutes.", "A calculation may also rest on runs that weren't added for it."]}}